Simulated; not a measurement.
{"formula": "Sr2CaAs2", "space_group": "P-3m1", "property": "band gap under pressure", "method": {"name": "r²SCAN+rVV10, from cells of slightly less and more volume with the shape and atoms relaxed, at 0 K", "program": "dft", "known_error": "In our tests of r²SCAN on nine mostly stiff crystals without moments, the gap's dE/d ln V was on average 1.0 eV from the measured one and its dE/dP 7 meV per GPa, though a soft crystal's error per GPa can be many times that."}, "caution": "The crystal's structure or ground state is in some doubt; see the notes after the results.", "structure": {"cell": {"a": 5.145, "c": 6.673}, "sites": [["Sr", "2d", "1/3", "2/3", 0.3082], ["Ca", "1a", 0, 0, 0], ["As", "2d", "1/3", "2/3", 0.792]], "relaxed_in": "r²SCAN+rVV10", "starting_structure": "a guess, made by putting other elements into another crystal's structure, and relaxing or resizing it with learned potentials"}, "values": {"gap_slope_with_pressure_meV_per_GPa": -69.0, "gap_slope_with_log_volume_eV": 2.77, "least_direct_gap_slope_with_log_volume_eV": -1.57, "hydrostatic_bulk_modulus_GPa": 40.1}, "ground_state": {"method": "r²SCAN+rVV10", "program": "dft", "energy_above_hull_meV_per_atom": 80, "band_gap_eV": 0.8, "magnetic_order": "none"}, "notes_on_the_results": {"notes": ["With 2% less and more volume (steps of 0.02 in ln V), and the shape and atoms relaxed, the pressure changes by +0.84 and −0.76 GPa, which is a bulk modulus of 40.1 GPa. Each 1% of volume changes a by 0.24% and c by 0.53%.", "The r²SCAN+rVV10 gap changes by −56 meV when squeezed and by +54 meV when stretched, so dE/d ln V is 2.77 eV and dE/dP is −69.0 meV per GPa.", "The least direct gap changes by +30 meV when squeezed and by −33 meV when stretched, so its dE/d ln V is −1.57 eV and its dE/dP is 39.2 meV per GPa.", "The remaining notes are on the crystal's structure and ground state.", "Another structure of this formula, one from Alexandria in space group Ibam, lies 24 meV per atom below the crystal.", "At its size, the gap in r²SCAN+rVV10 is typically 20 to 40% too narrow, by our tests, and can be under half the real one."]}, "run_times": {"this_property": ["r²SCAN+rVV10 relaxation in a fixed cell, 7 runs (5 atoms, 288 k-points): from 11 s (1 step) to 20 s (4 steps) on 4 vCPUs (Intel Xeon), summing to 1.8 min.", "r²SCAN+rVV10 single point with band energies, 3 runs (5 atoms, 144 k-points, bands at 25 k-points): 11 s each on 4 vCPUs (Intel Xeon), summing to 33 s.", "Together these used 9.4 vCPU-minutes."]}}